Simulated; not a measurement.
{"formula": "Sr2CaUO6", "space_group": "P2_1/c", "property": "spin–orbit splittings at the band edges", "method": {"name": "r²SCAN with spin–orbit coupling", "program": "dft", "known_error": "In our tests on 11 semiconductors with no atom heavier than tellurium, r²SCAN's split-off energies were typically 5% under the measured ones (in Carrier and Wei, arXiv:cond-mat/0403409), while its gaps are usually too narrow, and its spin splittings have had only one test against measurement (Sakano et al., arXiv:1205.3005)."}, "notes": ["The bands, and so the gap, were made self-consistent with spin–orbit coupling, with no atom moved.", "The crystal has an inversion, which with time reversal keeps every level twofold, so no band's spins are split.", "Coordinates of k are in the reciprocal axes of the conventional cell.", "The remaining notes are on the crystal's structure and ground state.", "Where empty 5f levels set the gap, that in r²SCAN can be far narrower than a hybrid functional's, and we haven't tested it against measurement.", "With spin–orbit coupling a gap in r²SCAN is usually too narrow, so it needn't be nearer the real one than the gap without."], "values": {"r²SCAN_gap_without_the_coupling_eV": 2.47, "r²SCAN_gap_with_the_coupling_eV": 2.17, "valence_top_at": "zone-boundary point k = (0.5, 0.5, −0.5)", "conduction_bottom_at": "zone-boundary point k = (0.5, 0, 0)", "valence_spin_splitting_meV": 0, "valence_spin_splitting_coefficient_α_eV_Å": 0, "conduction_spin_splitting_meV": 0, "conduction_spin_splitting_coefficient_α_eV_Å": 0}, "structure": {"cell": {"a": 5.929, "b": 6.087, "c": 10.301, "beta": 124.89}, "sites": [["Sr", "4e", 0.2343, 0.0482, 0.7475], ["Ca", "2a", 0, 0, 0], ["U", "2d", 0.5, 0, 0.5], ["O", "4e", 0.1678, 0.1888, 0.4509], ["O", "4e", 0.2523, 0.72, 0.4393], ["O", "4e", 0.3688, 0.0425, 0.2655]], "relaxed_in": "r²SCAN", "starting_structure": "a calculated one from the Materials Project"}, "ground_state": {"method": "r²SCAN", "program": "dft", "energy_above_hull_meV_per_atom": 0, "magnetic_order": "none"}, "notes_on_the_results": {"notes": ["Without the coupling, neither edge is a threefold level that lies clear of the other bands, so no split-off energy is given."]}, "run_times": {"this_property": ["r²SCAN+SOC single point with band energies (20 atoms, 36 k-points, with a search for the band edges over many further k-points): 5.3 min on 16 vCPUs (AMD EPYC)."]}}